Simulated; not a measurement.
{"formula": "Ni5Rh4", "space_group": "I4/mmm", "property": "electric field gradients and quadrupole couplings", "method": {"name": "r²SCAN", "program": "our DFT code", "known_error": "In our tests on 74 crystals, none a known magnet or with a U, 83 quadrupole couplings lay typically 10% from the measured ones, but small ones can be far off, and in four salts with nearly degenerate d orbitals Fe's Mössbauer splittings were mostly 1.6 to 3 times too large."}, "notes": ["The gradients are for atoms at rest. Vzz is the tensor's principal value of largest size. A coupling is the size of eQVzz/h, for the isotope's tabulated quadrupole moment Q (Stone, IAEA, INDC(NDS)-0833, 2021). A site's number counts its element's sites in the structure's order.", "The gradients are those of the magnetic state, whose order, uneven filling of the orbitals or slight distortion can give a site a gradient or an asymmetry that the structure's symmetry forbids. Where it makes a site's atoms differ, the largest is given. An NQR line leaves out the hyperfine field of that order, which would split it.", "The remaining notes are on the crystal's structure and ground state.", "r²SCAN can give a metal moments that are too large, or that the real one lacks, and can choose the wrong order."], "caution": "Some of these results are doubtful; see the notes after them.", "values": {"sites": {"Ni1": {"Vzz_1e21_V_per_m2": 2.62, "asymmetry": 0.0, "Vzz_axis": "along c", "isotope": "61Ni", "quadrupole_coupling_size_MHz": 10.3, "highest_NQR_line_MHz": 5.13}, "Ni2": {"Vzz_1e21_V_per_m2": -2.45, "asymmetry": 0.57, "Vzz_axis": "at right angles to c", "isotope": "61Ni", "quadrupole_coupling_size_MHz": 9.61, "highest_NQR_line_MHz": 5.06}, "Rh": {"Vzz_1e21_V_per_m2": 0.59, "asymmetry": 0.05}}}, "structure": {"cell": {"a": 7.739, "c": 3.678}, "sites": [["Ni", "2a", 0, 0, 0], ["Ni", "8h", 0.3351, 0.3351, 0], ["Rh", "8i", 0.326, 0, 0]], "relaxed_in": "r²SCAN", "starting_structure": "a calculated one from the Alexandria database"}, "ground_state": {"method": "r²SCAN", "program": "our DFT code", "energy_above_hull_meV_per_atom": 29, "magnetic_order": "ferromagnetic"}, "notes_on_the_results": {"notes": ["By Löwdin's projections, Ni1's d orbitals hold 8.71 electrons, and dxy + dx²−y² − (dxz + dyz)/2 − dz² is 0.00, with z along the axis of Vzz; Ni2's d orbitals hold 8.72 electrons, and dxy + dx²−y² − (dxz + dyz)/2 − dz² is −0.05, with z along the axis of Vzz. These counts move charge from anions to cations, so they compare only between sites with like neighbours, and to about 0.03 electron. A positive imbalance makes Vzz more positive, but uneven p orbitals, which aren't counted, often outweigh it.", "The gradient at Ni1 and Ni2 is less sure than the known error says. In our repeats of gradients over 0.3 × 10²¹ V/m² that passed our other checks, our DFT code's and VASP's sizes differed by over a quarter at 17 of 48 sites of Ni and 12 of 44 of Ir, against 4% of all others.", "At Rh, a coarser mesh of k-points may change the gradient by up to a quarter, or by 0.04 × 10²¹ V/m² where it is small.", "The remaining notes are on the crystal's structure and ground state.", "The ground state leaves out spin–orbit coupling, which is strong on Rh, and can change or remove the moments, and with them the order and any gap."]}, "run_times": {"this_property": ["Our DFT code, r²SCAN single point with electric field gradients, 2 runs (9 atoms, spin-polarised): 44 s (3,993 k-points) and 55 s (2,187 k-points) on 16 vCPUs.", "Our DFT code, r²SCAN single point (9 atoms, 1,029 k-points, spin-polarised): 20 s on 16 vCPUs (AMD EPYC).", "Together these used 32 vCPU-minutes."]}}